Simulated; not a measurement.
{"formula": "CsLiZrBr6", "space_group": "P-31c", "property": "electric field gradients and quadrupole couplings", "method": {"name": "r²SCAN+rVV10", "program": "dft", "known_error": "In our tests on 74 crystals, 83 quadrupole couplings of various elements lay typically 10% from the measured ones, and within 25% four times in five, though small ones can be far off."}, "notes": ["The gradients are for atoms at rest. Vzz is the tensor's principal value of largest size. A coupling is the size of eQVzz/h, for the isotope's tabulated quadrupole moment Q (Stone, IAEA, INDC(NDS)-0833, 2021).", "The remaining notes are on the crystal's structure and ground state.", "The gap of a halide in r²SCAN+rVV10 is typically 25 to 35% too narrow, by our tests."], "values": {"sites": {"Cs": {"Vzz_1e21_V_per_m2": -6.03, "asymmetry": 0.0, "isotope": "133Cs", "quadrupole_coupling_size_MHz": 0.5, "highest_NQR_line_MHz": 0.107}, "Li": {"Vzz_1e21_V_per_m2": 0.0}, "Zr": {"Vzz_1e21_V_per_m2": -0.47, "asymmetry": 0.0, "isotope": "91Zr", "quadrupole_coupling_size_MHz": 2.0, "highest_NQR_line_MHz": 0.599}, "Br": {"Vzz_1e21_V_per_m2": 13.4, "asymmetry": 0.23, "Vzz_axis": "towards a neighbouring Zr", "isotope": "79Br", "quadrupole_coupling_size_MHz": 99.9, "highest_NQR_line_MHz": 50.4}}}, "structure": {"cell": {"a": 6.876, "c": 16.222}, "sites": [["Cs", "2b", 0, 0, 0], ["Li", "2c", "1/3", "2/3", 0.25], ["Zr", "2d", "2/3", "1/3", 0.25], ["Br", "12i", 0.0084, 0.3687, 0.656]], "relaxed_in": "r²SCAN+rVV10", "starting_structure": "a calculated one from the Alexandria database"}, "ground_state": {"method": "r²SCAN+rVV10", "program": "dft", "energy_above_hull_meV_per_atom": 65, "magnetic_order": "none"}, "notes_on_the_results": {"notes": ["By Löwdin's projections, Br's p orbital along the axis of Vzz holds 1.71 electrons, and the two across it 1.86 each on average. These counts move charge from anions to cations, so they compare only between sites with like neighbours, and to about 0.03 electron. In our tests an imbalance of under 0.2 electron followed the gradient poorly.", "At Li, Vzz is under 0.005 in size, and is counted as zero."]}, "run_times": {"this_property": ["r²SCAN+rVV10 single point with electric field gradients (18 atoms, 75 k-points): 13 s on 16 vCPUs (Intel Xeon).", "r²SCAN+rVV10 single point (18 atoms, 75 k-points): 16 s on 16 vCPUs (Intel Xeon).", "Together these used 7.7 vCPU-minutes."]}}